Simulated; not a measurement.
{"formula": "La6Ga2ON", "space_group": "Fm-3m", "property": "plasma frequency and Fermi velocity", "method": {"name": "r²SCAN+rVV10", "program": "The DFT code and BoltzTraP2 26.3.1", "known_error": "In our tests on 28 metals, its plasma frequencies missed the measured ones by 13% in the median and were mostly too high, most of all in the magnets Fe and FeSn, at 1.7 and 2.6 times the measured."}, "notes": ["BoltzTraP2 interpolated the bands from 10280 irreducible k-points. The sums over the Fermi surface are at 300 K, without spin–orbit coupling. The plasma frequency is Drude's, unscreened. All electrons are taken to have one mean free path λ, which isn't calculated. Correlations that make electrons heavier are left out."], "structure": {"cell": {"a": 10.031}, "sites": [["La", "24e", 0.2518, 0, 0], ["Ga", "8c", 0.25, 0.25, 0.25], ["O", "4a", 0, 0, 0], ["N", "4b", 0.5, 0.5, 0.5]], "relaxed_in": "r²SCAN+rVV10", "starting_structure": "a calculated one from the Alexandria database"}, "values": {"plasma_frequency_eV": 3.31, "rms_fermi_velocity_1e5_m_per_s": 4.98, "resistivity_times_mean_free_path_1e-16_ohm_m2": 23.3}, "ground_state": {"method": "r²SCAN+rVV10", "program": "dft", "energy_above_hull_meV_per_atom": 0, "magnetic_order": "none"}, "notes_on_the_results": {"notes": ["On their own k-mesh, these sums have 0.43 states per eV and atom at the Fermi level."]}, "run_times": {"this_property": ["r²SCAN+rVV10 single point with band energies (10 atoms, 6×6×6 k-mesh, bands at 20 k-points): 14 s on 4 vCPUs (AMD EPYC).", "r²SCAN+rVV10 single point with band energies, 19 runs (10 atoms, 6×6×6 k-mesh): from 7 s (bands at 45 k-points) to 82 s (bands at 2,056 k-points) on 16 vCPUs (AMD EPYC), summing to 13 min.", "BoltzTraP2, band interpolation and Boltzmann transport, 6 runs (10 atoms, 6 bands): from 3 s (84 irreducible k-points) to 27 s (1,330 irreducible k-points) on 4 vCPUs (Intel Xeon), summing to 50 s.", "BoltzTraP2, band interpolation and Boltzmann transport, 2 runs (10 atoms, 6 bands): 3.1 min (3,654 irreducible k-points) and 18 min (10,280 irreducible k-points) on 32 vCPUs.", "Together these used 15 vCPU-hours."]}}